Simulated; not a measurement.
{"property": "capture of carriers at a defect's level", "host": "wurtzite GaN", "formula": "GaN", "space_group": "P6_3mc", "defect": "an interstitial Ta", "symbol": "Ta_i", "level": "(+2/+1)", "method": "Every value is calculated by DFT, and not measured, in our plane-wave PAW DFT code. Each is under its method's name: the screened hybrid HSE06; DD-r²SCAN, which is r²SCAN with a share of 1/ε∞ = 0.184 of unscreened exact exchange; the middle-range hybrid HISS; or plain r²SCAN, whose gap is too narrow. The cell has 156 sites, on r²SCAN's lattice, with one mean-value k-point and smooth cutoffs centred on 480 eV (HSE06 and HISS) and 510 eV (DD-r²SCAN and r²SCAN). Each charge's start came from a search of many sites, shapes and spins in r²SCAN and HSE06. HSE06 relaxed those starts. To find two states that a downhill path joins, one charge's structure is then given the other charge and relaxed. Each method relaxed both states at those spins, and followed each along the line through the minima, with closed shells kept unpolarised. Lower electronic states were searched for at both minima's structures, and not at the other points. The points take a looser SCF tolerance than the default, which moved a test's energy by under 0.2 meV. Where the carrier leaves its orbital on the defect, the difference of the two curves is extended as a straight line. Levels have Kumagai and Oba's correction (Phys. Rev. B 89, 195205), and count from that method's own band edges. The ions beyond the cell are added, as a second vibration that a point charge displaces, to the relaxation energies, Huang–Rhys factors, light, barriers and cross-sections. Cross-sections follow Alkauskas, Yan and Van de Walle (Phys. Rev. B 90, 075202), on each method's anharmonic curves. All take HSE06's electron–phonon coupling with the bands within 26 meV of the edge, uncorrected for the cell's charge, and a point charge's Sommerfeld factor at HSE06's harmonic mean mass. That analysis is by our own code. There is no spin–orbit coupling, dispersion term, vibrational entropy or narrowing of the gap by vibrations.", "lab_check": {"result": "This kind missed most of the marks that were set before it was compared with measurements. Only its levels passed. The figures are HSE06's, mostly for Si, Ge and GaN, and no gate oxide or silicon nitride was checked.", "levels": "Passed in HSE06 and DD-r²SCAN, and missed in the other two. 55 of 57 were found, and missed by 0.13 eV on average (10% of the gap), and by up to 0.67. DD-r²SCAN's missed by 0.13, HISS's by 0.18 and r²SCAN's by 0.28. Differences within a host missed by 0.14 eV, which is 90% of their mean size, though those over 0.2 eV had the right sign in 93% of pairs. The only three in oxides (Ga₂O₃ and ZnO) were all about 0.4 eV too shallow (34 to 71% of their depth). HSE06's gaps of GaN and AlN are 8% too narrow, and the other hybrids' 5 to 16% too wide. Oxides' gaps may be further off.", "relaxation_energies": "Missed. 20 were too large by 0.17 eV on average (53% of the measured mean), as an offset and not a factor, and the other hybrids' were larger still. In GaN about 0.07 eV of that comes from how the measured ones are defined. Changes within a host were good to 28%, and those over 0.1 eV had the right sign in 96% of pairs. Ten phonon energies were 37% too low, largely as they leave out the ions beyond the cell.", "light": "Missed. All 16 energies were too low, by 0.45 eV on average (17%; DD-r²SCAN's missed by 12% and HISS's by 11%) and by up to 1.3 in ZnO, though changes over 0.2 eV within a host all had the right sign. Ten widths in GaN were within 11% on average, but their order was unreliable.", "cross_sections": "Missed badly. 30 of 44 got a value. The 16 that release under three times their relaxation energy were off by a median factor of 10, and by up to 10⁵. The other 14 were off by a median factor of about 6,000, and by up to 10¹⁰ or more, nearly all too low, as were all 7 at attractive centres.", "barriers": "Missed. The cross-sections' own had a value for only 11, which missed by 0.02 eV on average, or as much as their size. Of the 16 classical barriers on the curves, 8 were under 0.1 eV, and the rest were 0.12 to 2.3 eV. So a high barrier or a small cross-section here doesn't show that the real capture is slow."}, "known_error": "A random sample, of 69 levels of 25 defects, was repeated in HSE06 in a cell about twice as large, at one k-point. In gaps over 2 eV the levels moved by 0.3% of the gap on average, the relaxation energies by 1.5% of their mean and the barriers by 5% of theirs. In narrower gaps those were 1.3%, 7% and 27%, the last mostly in a few cases. Cross-sections typically moved under twofold, but at worst by over 10⁵ (in Ge). By the later, fuller set of those repeats, about one in nine distances between the minima, and one in seven Huang–Rhys factors, moved by 10% or more. Searching 26 crossings in all coordinates changed their barriers by about 20% of their mean, and lowered 5 by over 0.1 eV. In a small cell, VASP's HSE06 repeated 172 sums of the two relaxation energies to 0.3% of their mean in the wider gaps, and to 0.5% in the narrower. In one more it ended in another electronic state, and was 55% higher. A barrier that rests on an extended curve is rough. Searching 47 defects again, with three times the random moves, found a state that was over 0.1 eV lower at 5 of their 154 stable charges (3%), all in oxides.", "definitions": "Q is the mass-weighted distance along the straight line from the higher charge's minimum (x = 0) to the lower's (x = 1). A charge's relaxation energy is its energy at the other's structure above its own minimum. Its phonon energy is from the cell's curvature along Q about that minimum, and its Huang–Rhys factor counts the phonons in its relaxation. A barrier on the curves is the least classical energy at which the two states meet, with the carrier at its band's edge. Tunnelling or a crossing off the line can make a real activation energy far lower, and a repulsive centre's field adds to it. Marcus's is (released − λ)²/4λ, for the mean relaxation energy λ, where the two are within twofold. A capture is inverted if it releases more than the final charge's relaxation energy. Light's energies are vertical ones, between the level and that band's edge. They're given where they lie in the gap and both charges keep the carrier on the defect, and don't show that it glows. A width is at half height, for a Gaussian. It takes one vibration along the line for all those in the cell, and so is narrower than they would give wherever soft and stiff ones both take part. A cross-section is for direct capture by many phonons alone, into one final structure, and is the coefficient over √(3kT/m), with the density-of-states mass. It leaves out capture through excited or hydrogen-like states, other vibrations, Auger capture and light, so a real one can be far larger. The carrier is taken to be in its band, though many oxides trap holes by themselves. A host's atom between the sites, with an empty site beside it, has sometimes just swung aside by about 1 Å, with its bonds whole. A small v is a vacancy.", "notes_with_values_in_HSE06_unless_they_name_another_method": ["Some of these results are doubtful; see the notes after them."], "band_gap_eV": {"HSE06": 3.21, "DD-r²SCAN": 3.69, "HISS": 4.06, "r²SCAN": 2.36}, "level_above_valence_band_eV": {"HSE06": 1.94, "DD-r²SCAN": 2.21, "HISS": 2.36, "r²SCAN": 1.42}, "distance_between_the_minima_u½Å": {"HSE06": 6.35, "DD-r²SCAN": 6.42, "HISS": 6.76, "r²SCAN": 6.25}, "longest_move_of_an_atom_Å": {"HSE06": 0.42, "DD-r²SCAN": 0.42, "HISS": 0.43, "r²SCAN": 0.42}, "part_of_each_relaxation_energy_from_ions_beyond_the_cell_eV": 0.14, "states": [{"charge": 2, "net_spin_μB": 1, "structure_in_HSE06": "One Ta lies 0.31 Å from a 4-fold site of Ga, with 5 N at 1.93 to 2.88 Å and 1 Ga at 2.61 Å. One Ga lies between the sites, with 3 N at 1.98 to 2.15 Å, 4 Ga at 2.20 to 2.65 Å and 1 Ta at 2.61 Å. Those two atoms are 2.61 Å apart. Of the host's other atoms, these have drawn apart: Ga–N from 1.95 to 3.05 Å and Ga–N from 1.95 to 2.80 Å.", "relaxation_energy_eV": {"HSE06": 0.75, "DD-r²SCAN": 0.79, "HISS": 0.85, "r²SCAN": 0.69}, "phonon_energy_meV": {"HSE06": 17, "DD-r²SCAN": 17, "HISS": 18, "r²SCAN": 16}, "Huang_Rhys_factor": {"HSE06": 38.0, "DD-r²SCAN": 40.0, "HISS": 42.0, "r²SCAN": 36.0}}, {"charge": 1, "net_spin_μB": 0, "structure_in_HSE06": "One N lies between the sites, with 3 Ga at 1.93 to 2.08 Å and 1 Ta at 2.01 Å. One Ta lies 0.41 Å from a 4-fold site of Ga, with 5 N at 1.93 to 2.80 Å and 1 Ga at 2.42 Å. One Ga lies between the sites, with 3 N at 1.99 to 2.37 Å, 4 Ga at 2.19 to 2.73 Å and 1 Ta at 2.42 Å. A 4-fold site of N is empty, 1.05 Å from the N, 2.33 Å from the Ta and 1.34 Å from the Ga.", "relaxation_energy_eV": {"HSE06": 0.81, "DD-r²SCAN": 0.82, "HISS": 0.86, "r²SCAN": 0.74}, "phonon_energy_meV": {"HSE06": 18, "DD-r²SCAN": 18, "HISS": 18, "r²SCAN": 18}, "Huang_Rhys_factor": {"HSE06": 38.0, "DD-r²SCAN": 40.0, "HISS": 41.0, "r²SCAN": 36.0}}], "electron_capture": {"reaction": "Ta_i(+2) + e⁻ → Ta_i(+1)", "centre": "attractive", "energy_released_eV": {"HSE06": 1.27, "DD-r²SCAN": 1.48, "HISS": 1.7, "r²SCAN": 0.94}, "barrier_on_the_curves_eV": {"r²SCAN": 0.03}, "Marcus's_barrier_eV": {"HSE06": 0.08, "DD-r²SCAN": 0.14, "HISS": 0.21, "r²SCAN": 0.02}, "emitted_light_eV": {"HSE06": 0.47, "DD-r²SCAN": 0.65, "HISS": 0.84, "r²SCAN": 0.2}, "its_width_at_0_K_eV": {"HSE06": 0.32, "DD-r²SCAN": 0.32, "HISS": 0.33}, "absorbed_light_that_frees_the_carrier_eV": {"HSE06": 2.02, "DD-r²SCAN": 2.27, "HISS": 2.55, "r²SCAN": 1.64}, "direct_multiphonon_cross_section_at_300_K_cm²": {"HSE06": 1.2e-14, "DD-r²SCAN": 1e-15, "HISS": 5.9e-17, "r²SCAN": 1.4e-13}, "its_range_among_the_hybrids_in_decades": 2.3, "in_HSE06": {"coupling_eV_per_u½Å": 0.018, "coupling_taken_at": "Ta_i(+1)", "Sommerfeld_factor_at_300_K": 15.0, "coefficient_at_300_K_cm³_per_s": 3.1e-07, "cross_section_cm²": {"150 K": 1.3e-14, "450 K": 1.3e-14}, "its_activation_energy_near_300_K_eV": 0.0}}, "hole_capture": {"reaction": "Ta_i(+1) + h⁺ → Ta_i(+2)", "centre": "repulsive", "energy_released_eV": {"HSE06": 1.94, "DD-r²SCAN": 2.21, "HISS": 2.36, "r²SCAN": 1.42}, "barrier_on_the_curves_eV": {"HSE06": "not found, as the level stops moving", "DD-r²SCAN": "not found, as the level stops moving", "HISS": "not found, as the level stops moving", "r²SCAN": "not found, as the level stops moving"}, "Marcus's_barrier_eV": {"HSE06": 0.44, "DD-r²SCAN": 0.61, "HISS": 0.66, "r²SCAN": 0.17}, "emitted_light_eV": {"HSE06": 1.19, "DD-r²SCAN": 1.42, "HISS": 1.51, "r²SCAN": 0.73}, "its_width_at_0_K_eV": {"HSE06": 0.28, "DD-r²SCAN": 0.29, "HISS": 0.29}, "absorbed_light_that_frees_the_carrier_eV": {"HSE06": 2.75, "DD-r²SCAN": 3.04, "HISS": 3.22, "r²SCAN": 2.16}, "no_cross_section": "The curves give none."}, "agreement_between_methods": {"the_level_lies": {"in the gap's upper half": "HSE06, DD-r²SCAN, HISS and r²SCAN"}, "the_electron's_capture_is": {"inverted": "HSE06, DD-r²SCAN, HISS and r²SCAN"}, "the_hole's_capture_is": {"inverted": "HSE06, DD-r²SCAN, HISS and r²SCAN"}, "range_of_λ_among_the_hybrids_as_percent_of_its_mean": 10}, "atoms_in_HSE06": {"orbital_that_takes_the_carrier": "By Löwdin's projections at x = 0.5 and one k-point, which can make like atoms differ, it has 23% on Ga1 (mostly p), 21% on Ta1 (mostly d), 16% on N1 (mostly p), 5% on N5 (mostly p) and 5% on N3 (mostly p), and 3% on the half of the atoms that is furthest from the defect.", "bonds_and_near_distances_that_change_most_Å_from_+2_to_+1": ["Ga2–N3 2.805 → 2.123", "N3–Ga1 1.981 → 2.367", "Ta1–Ga1 2.614 → 2.417", "N1–Ga1 2.151 → 1.989", "Ga3–Ga1 2.492 → 2.332", "Ga4–Ga1 2.528 → 2.645"], "columns": "atom | place at x = 0, in Å from the defect's middle | move to x = 1, in Å | moments at x = 0 and 1, in μB | Bader charges likewise", "nearest_atoms": ["Ta1 | -0.80 -0.18 -1.02 | 0.02 0.04 -0.08 | 0.19 0.00 | 2.40 2.26", "Ga1 | 0.80 0.18 1.02 | -0.37 0.09 -0.07 | 0.21 0.00 | 0.78 0.35", "N1 | -1.34 0.04 0.82 | -0.21 0.12 -0.09 | 0.18 0.00 | -1.56 -1.61", "N2 | -0.78 1.69 -1.50 | 0.00 0.05 -0.04 | 0.01 0.00 | -1.67 -1.67", "N3 | 2.76 -0.09 1.03 | -0.06 -0.25 0.19 | 0.05 0.00 | -1.67 -1.67", "N4 | -2.42 -1.28 -1.43 | -0.01 -0.03 0.00 | 0.03 0.00 | -1.69 -1.70", "N5 | 0.90 -1.24 -1.41 | -0.01 -0.05 -0.08 | 0.07 0.00 | -1.69 -1.70", "N6 | 0.84 2.31 1.22 | -0.03 0.04 0.02 | 0.03 0.00 | -1.69 -1.68", "Ga2 | 0.77 -1.62 2.27 | 0.35 0.18 -0.16 | 0.00 0.00 | 1.04 1.21", "Ga3 | -0.97 1.68 1.93 | -0.08 0.06 0.06 | 0.01 0.00 | 1.65 1.58", "Ga4 | 2.66 1.63 1.93 | -0.09 -0.14 0.00 | 0.01 0.00 | 1.67 1.66"]}, "curves_in_HSE06": {"columns": "x | Q in u½Å | the cell's energy in eV above its own minimum, of Ta_i(+2) | of Ta_i(+1). Brackets mark a point that the curve leaves out, as one charge's electrons are changing their state there or before it, and a dash one that wasn't obtained.", "points": ["-1.12 | -7.09 | 2.487 | –", "-0.85 | -5.37 | 1.412 | (2.830)", "-0.59 | -3.73 | 0.625 | 1.934", "-0.37 | -2.37 | 0.230 | 1.343", "0.00 | 0.00 | 0.000 | 0.663", "0.25 | 1.59 | 0.069 | 0.397", "0.50 | 3.17 | 0.227 | 0.211", "0.75 | 4.76 | 0.420 | 0.069", "1.00 | 6.35 | 0.604 | 0.000", "1.39 | 8.80 | 1.129 | 0.369", "1.47 | 9.35 | 1.398 | 0.620", "1.65 | 10.46 | (2.263) | 1.460", "1.80 | 11.40 | (3.495) | 2.682"]}, "host_crystal": {"primitive_cell_Å": ["3.1839 0.0000 0.0000", "-1.5920 2.7574 0.0000", "0.0000 0.0000 5.1846"], "supercell_matrix": [[3, -1, 1], [-2, -3, 2], [1, -2, -2]], "nearest_image_Å": 12.6, "means_over_directions_in_r²SCAN": {"optical_permittivity": 5.43, "static_permittivity": 9.95, "mean_longitudinal_optical_phonon_meV": 91}, "masses_of_one_band_and_valley_in_HSE06": {"electron": {"density_of_states": 0.2, "harmonic_mean": 0.2}, "hole": {"density_of_states": 1.4, "harmonic_mean": 0.51}}}, "notes_on_the_results": {"notes_with_values_in_HSE06_unless_they_name_another_method": ["This Ta_i(+2) lies 0.33 eV above the lowest that was found at that charge, and so is metastable. The level between the two charges' lowest states is at 2.27 eV from the valence band's edge.", "The search for starts, in HSE06 or r²SCAN, met a state a little under its own lowest Ta_i(+2), at this charge or another, in which the host had rearranged further or another defect had formed. That state wasn't taken as a start.", "In HSE06, DD-r²SCAN, HISS and r²SCAN the level stops moving along the line before it reaches the valence band. An excited state, which an extended curve may follow, or other motions could still take it there, so this doesn't show that holes are captured slowly.", "In r²SCAN the carrier changes its orbital on the defect between the minima. The curves keep to one orbital, so barriers beyond that change are less sure.", "At both charges the added Ta has taken a site of Ga, and the lattice nearby has made room for the Ga that it ousted."]}, "run_times": ["HSE06 relaxation and search for lower electronic states in our DFT code, 4 runs (157 atoms): 23 to 99 s each on one H100.", "HSE06 in our DFT code: both charges' relaxations, the points of both curves, and the searches for lower electronic states (157 atoms): 188 s on one H100.", "HSE06 relaxation of the perfect supercell, and band edges in the primitive cell, in our DFT code (156 atoms): 19 s on one H200.", "HSE06 electron–phonon couplings with the band edges in our DFT code (157 atoms): 121 s on one H100.", "DD-r²SCAN in our DFT code: both charges' relaxations, the points of both curves, and the searches for lower electronic states (157 atoms): 232 s on one H100.", "DD-r²SCAN relaxation of the perfect supercell, and band edges in the primitive cell, in our DFT code (156 atoms): 17 s on one H200.", "HISS in our DFT code: both charges' relaxations, the points of both curves, and the searches for lower electronic states (157 atoms): 244 s on one H100.", "HISS relaxation of the perfect supercell, and band edges in the primitive cell, in our DFT code (156 atoms): 28 s on one H200.", "r²SCAN in our DFT code: both charges' relaxations, the points of both curves, and the searches for lower electronic states (157 atoms): 1,090 s on 32 vCPUs (AMD EPYC 9755).", "r²SCAN relaxation of the perfect supercell, and band edges in the primitive cell, in our DFT code (156 atoms): 12 s on one H200."]}